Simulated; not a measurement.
{"formula": "SrCa3Ge2", "space_group": "Pmc2_1", "property": "Pockels effect", "method": {"name": "r²SCAN perturbation theory for χ⁽²⁾, the Raman tensors, the Born charges and the vibrations at Γ, in a clamped cell at 0 K and at low optical frequency", "program": "The DFT code, with our own scripts for combining those by Veithen, Gonze and Ghosez's formula", "known_error": "The error of these figures isn't known, since our tests against measurement counted no such run."}, "values": {"largest_r_pm_per_V": null, "largest_n3r_pm_per_V": null, "largest_n3r_over_the_permittivity_along_the_field_pm_per_V": null}, "structure": {"cell": {"a": 4.894, "b": 9.051, "c": 7.909}, "sites": [["Sr", "2a", 0, 0.071, 0], ["Ca", "2a", 0, 0.33, 0.3693], ["Ca", "2b", 0.5, 0.1798, 0.6684], ["Ca", "2b", 0.5, 0.4262, 0.0429], ["Ge", "2a", 0, 0.3563, 0.7557], ["Ge", "2b", 0.5, 0.1489, 0.2795]], "relaxed_in": "r²SCAN", "starting_structure": "a calculated one from the Alexandria database"}, "ground_state": {"method": "r²SCAN", "program": "dft", "energy_above_hull_meV_per_atom": 6, "magnetic_order": "none"}, "notes_on_the_results": {"notes": ["This run failed a check, so its figures are only in these notes, as calculated, and aren't given as values. In r²SCAN the least direct gap is only 0.70 eV, just under our limit of 0.7 eV, below which a response of third order depends strongly on the gap, and may not be converged.", "The electrons' response keeps r²SCAN's own gap, which is about 0.7 eV on its k-mesh, though a mesh can miss the band edges. The cell is clamped, as above its acoustic resonances, so the part that a piezoelectric strain adds is left out.", "r in pm/V, with its electrons' and its ions' parts in brackets, and x, y and z along a, b and c: r₃₃ = +1.22 (+1.24, −0.02), r₄₂ = +1.21 (+0.70, +0.50), r₂₃ = +0.99 (+0.75, +0.24), r₁₃ = +0.35 (+0.09, +0.26), r₅₁ = +0.16 (+0.08, +0.08), and symmetry gives the rest.", "The largest coefficient for any polarisation of the light and direction of the field is 1.64 pm/V, for light polarised at θ = 42° from z and φ = 90° from x, and a field at θ = 47° from z and φ = 90° from x. The clamped permittivity along that field is 24.5.", "Of that coefficient, taken as positive, the electrons give +1.20 pm/V and the ions +0.44. The ions' largest parts come from the vibrations at 124 cm⁻¹ (+0.45 pm/V, with its kinetic energy 68% on Ca and 30% on Ge), 105 cm⁻¹ (−0.35 pm/V, with 50% on Ca, 30% on Ge and 21% on Sr) and 162 cm⁻¹ (+0.24 pm/V, with 56% on Ca and 35% on Ge).", "The electrons' refractive index n at low frequency is 3.508 for light polarised along a, 3.515 along b and 3.622 along c. A field E changes the refractive index n by −n³rE/2.", "The product n³r reaches 74.8 pm/V, for about the same light and field as r.", "The ratio of n³r to the clamped permittivity along the field reaches 3.09 pm/V, for about the same light and field as r.", "The remaining notes are on the crystal's structure and ground state.", "At its size, the gap in r²SCAN is typically 20 to 40% too narrow, by our tests, and can be under half the real one."]}, "run_times": {"this_property": ["r²SCAN DFPT Raman tensors and χ⁽²⁾ with their ground state (12 atoms, 45 k-points, 270-point k-mesh for the density and further k-points of its own for the field's response): 28 min on 16 vCPUs (Intel Xeon).", "r²SCAN DFPT Γ-point phonons, permittivity and Born charges with their ground state (12 atoms, 108 k-points, further k-points of its own for the field's response): 2.1 min on 16 vCPUs (AMD EPYC).", "Together these used 7.9 vCPU-hours."]}}